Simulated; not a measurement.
{"formula": "CaLaNi6Pd2B2", "space_group": "P6/mmm", "property": "Bader charges", "method": {"name": "r²SCAN, with Bader's analysis of the density", "program": "our DFT code", "known_error": "In our tests on over 100 crystals, our DFT code's and VASP's mean charges of an element differed by 0.01 e in the median, and by about 0.3 e at most, in perchlorates, where our DFT code's match a calculation with all the electrons."}, "notes": ["A Bader charge is not an oxidation state: in a salt it's usually smaller, and in an alloy it also counts how the atoms share the space.", "Our own script averages the atoms' charges, and gives any maximum of the density on a bond between two like atoms of a non-metal or metalloid to those atoms.", "Electrons between the atoms, as in an electride, count as an atom's unless the density has a maximum there."], "values": {"mean_charges_e": {"Ca": 1.38, "La": 1.45, "Ni": -0.17, "Pd": -0.59, "B": -0.32}, "mean_basin_volumes_Å3": {"Ca": 13.0, "La": 18.7, "Ni": 12.8, "Pd": 19.0, "B": 7.7}}, "structure": {"cell": {"a": 5.125, "c": 7.104}, "sites": [["Ca", "1a", 0, 0, 0], ["La", "1b", 0, 0, 0.5], ["Ni", "6i", 0.5, 0, 0.3054], ["Pd", "2c", "1/3", "2/3", 0], ["B", "2d", "1/3", "2/3", 0.5]], "relaxed_in": "r²SCAN", "starting_structure": "a calculated one from the Open Quantum Materials Database"}, "ground_state": {"method": "r²SCAN", "program": "our DFT code", "energy_above_hull_meV_per_atom": 42, "magnetic_order": "none"}, "run_times": {"this_property": ["Our DFT code, r²SCAN single point with Bader charges (12 atoms, 700 k-points): 86 s on 4 vCPUs (Intel Xeon)."]}}